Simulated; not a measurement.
{"series": "Core levels of the products of the adsorption of CF2 on Si(111)", "what_changes": "how the surface is ended", "about": "These values are gathered from the members' own records, and the series may have further members that aren't given here. A pair of members is compared in the methods that have both. The methods disagree on it if two put it in opposite orders, each by more than any stated margin, and it's otherwise too close to tell if one is within that margin. Signs are counted likewise. A percentage is null where the mean size is within the margin. Agreement between methods doesn't show that they're right.", "quantities": [{"quantity": "C 1s binding energy from the clean face's vacuum level, in eV", "methods_and_checks": ["Plane-wave PAW DFT in VASP 6.6.1, as the difference of total energies with and without a core hole, corrected on a surface for the hole's periodic images. Each functional takes the same structure, which r²SCAN+rVV10 in our DFT code relaxed, mostly from a learned potential's proposal. Each element's binding energies are tied to one measured line, so the functionals' agreement on their size shows little, and it's their changes between members that test them. The runs have a frozen core, and on our test molecules r²SCAN's 2p shifts of Al, Si, P and S were on average 6 to 7% larger than all-electron PySCF's, by up to 0.6 eV, and some metals' were off by as large a share or more. A small shift whose initial- and final-state parts nearly cancel can be off by a larger one. A member with unlike atoms of an element gives the sort that its note names. Unless the quantity names an element, that atom can be of another element from one member to the next, as the one that binds comes first. Outside metals each face has its own zero, its vacuum level, so a change of binding energy between faces includes that of their potentials, and spectra wouldn't show it as it stands. Members can differ in their site and coverage, and their own records have the known errors."], "members": [{"member": "Si(111), with one CH₃ on each top Si atom", "note": "1s of C in CF2, bonded to 2 F, and to C and Si of the surface", "r²SCAN": 292.49, "HSE06": 292.65, "PBEsol": 292.45}, {"member": "Si(111), with one Cl on each top Si atom", "note": "1s of C in CF2, bonded to 2 F, and to Cl and Si of the surface", "r²SCAN": 294.9, "HSE06": 295.1, "PBEsol": 294.74}, {"member": "Si(111), with one H on each top Si atom", "note": "1s of C in CHF2, bonded to H and 2 F, and to Si of the surface", "r²SCAN": 293.06, "HSE06": 293.17, "PBEsol": 292.97}], "agreement": {"margin": 0.1, "all methods": {"on_each_member's_sign": {"agree": 3, "disagree": 0}, "on_each_pair's_order": {"agree": 3, "disagree": 0}}, "HSE06 against r²SCAN": {"on_each_member's_sign": {"agree": 3, "disagree": 0}, "on_each_pair's_order": {"agree": 3, "disagree": 0}, "mean_difference": 0.157, "mean_absolute_difference_as_percent_of_the_mean_size": 0.1, "mean_absolute_difference_in_changes_between_members_as_percent_of_their_mean_size": 3.7}, "PBEsol against r²SCAN": {"on_each_member's_sign": {"agree": 3, "disagree": 0}, "on_each_pair's_order": {"agree": 3, "disagree": 0}, "mean_difference": -0.0967, "mean_absolute_difference_as_percent_of_the_mean_size": 0.0, "mean_absolute_difference_in_changes_between_members_as_percent_of_their_mean_size": 5.0}}}, {"quantity": "shift from free CF2's C bonded to 2 F, in eV", "methods_and_checks": ["Plane-wave PAW DFT in VASP 6.6.1, as the difference of total energies with and without a core hole, corrected on a surface for the hole's periodic images. Each functional takes the same structure, which r²SCAN+rVV10 in our DFT code relaxed, mostly from a learned potential's proposal. Each element's binding energies are tied to one measured line, so the functionals' agreement on their size shows little, and it's their changes between members that test them. The runs have a frozen core, and on our test molecules r²SCAN's 2p shifts of Al, Si, P and S were on average 6 to 7% larger than all-electron PySCF's, by up to 0.6 eV, and some metals' were off by as large a share or more. A small shift whose initial- and final-state parts nearly cancel can be off by a larger one. A member with unlike atoms of an element gives the sort that its note names. Unless the quantity names an element, that atom can be of another element from one member to the next, as the one that binds comes first. Outside metals each face has its own zero, its vacuum level, so a change of binding energy between faces includes that of their potentials, and spectra wouldn't show it as it stands. Members can differ in their site and coverage, and their own records have the known errors."], "members": [{"member": "Si(111), with one CH₃ on each top Si atom", "note": "1s of C in CF2, bonded to 2 F, and to C and Si of the surface; counted from free CF2's C bonded to 2 F", "r²SCAN": -5.71, "HSE06": -5.91, "PBEsol": -5.66}, {"member": "Si(111), with one Cl on each top Si atom", "note": "1s of C in CF2, bonded to 2 F, and to Cl and Si of the surface; counted from free CF2's C bonded to 2 F", "r²SCAN": -3.29, "HSE06": -3.46, "PBEsol": -3.37}, {"member": "Si(111), with one H on each top Si atom", "note": "1s of C in CHF2, bonded to H and 2 F, and to Si of the surface; counted from free CF2's C bonded to 2 F", "r²SCAN": -5.14, "HSE06": -5.39, "PBEsol": -5.14}], "agreement": {"margin": 0.1, "all methods": {"on_each_member's_sign": {"agree": 3, "disagree": 0}, "on_each_pair's_order": {"agree": 3, "disagree": 0}}, "HSE06 against r²SCAN": {"on_each_member's_sign": {"agree": 3, "disagree": 0}, "on_each_pair's_order": {"agree": 3, "disagree": 0}, "mean_difference": -0.207, "mean_absolute_difference_as_percent_of_the_mean_size": 4.4, "mean_absolute_difference_in_changes_between_members_as_percent_of_their_mean_size": 3.3}, "PBEsol against r²SCAN": {"on_each_member's_sign": {"agree": 3, "disagree": 0}, "on_each_pair's_order": {"agree": 3, "disagree": 0}, "mean_difference": -0.01, "mean_absolute_difference_as_percent_of_the_mean_size": 0.9, "mean_absolute_difference_in_changes_between_members_as_percent_of_their_mean_size": 5.4}}}, {"quantity": "F 1s binding energy from the clean face's vacuum level, in eV", "methods_and_checks": ["Plane-wave PAW DFT in VASP 6.6.1, as the difference of total energies with and without a core hole, corrected on a surface for the hole's periodic images. Each functional takes the same structure, which r²SCAN+rVV10 in our DFT code relaxed, mostly from a learned potential's proposal. Each element's binding energies are tied to one measured line, so the functionals' agreement on their size shows little, and it's their changes between members that test them. The runs have a frozen core, and on our test molecules r²SCAN's 2p shifts of Al, Si, P and S were on average 6 to 7% larger than all-electron PySCF's, by up to 0.6 eV, and some metals' were off by as large a share or more. A small shift whose initial- and final-state parts nearly cancel can be off by a larger one. A member with unlike atoms of an element gives the sort that its note names. Unless the quantity names an element, that atom can be of another element from one member to the next, as the one that binds comes first. Outside metals each face has its own zero, its vacuum level, so a change of binding energy between faces includes that of their potentials, and spectra wouldn't show it as it stands. Members can differ in their site and coverage, and their own records have the known errors."], "members": [{"member": "Si(111), with one CH₃ on each top Si atom", "note": "1s of F in CF2, bonded to C", "r²SCAN": 690.51, "HSE06": 690.47, "PBEsol": 690.52}, {"member": "Si(111), with one Cl on each top Si atom", "note": "1s of F in CF2, bonded to C", "r²SCAN": 692.03, "HSE06": 692.02, "PBEsol": 691.97}, {"member": "Si(111), with one H on each top Si atom", "note": "1s of F in CHF2, bonded to C", "r²SCAN": 691.25, "HSE06": 691.21, "PBEsol": 691.25}], "agreement": {"margin": 0.1, "all methods": {"on_each_member's_sign": {"agree": 3, "disagree": 0}, "on_each_pair's_order": {"agree": 3, "disagree": 0}}, "HSE06 against r²SCAN": {"on_each_member's_sign": {"agree": 3, "disagree": 0}, "on_each_pair's_order": {"agree": 3, "disagree": 0}, "mean_difference": -0.03, "mean_absolute_difference_as_percent_of_the_mean_size": 0.0, "mean_absolute_difference_in_changes_between_members_as_percent_of_their_mean_size": 2.0}, "PBEsol against r²SCAN": {"on_each_member's_sign": {"agree": 3, "disagree": 0}, "on_each_pair's_order": {"agree": 3, "disagree": 0}, "mean_difference": -0.0167, "mean_absolute_difference_as_percent_of_the_mean_size": 0.0, "mean_absolute_difference_in_changes_between_members_as_percent_of_their_mean_size": 4.6}}}, {"quantity": "shift from free CF2's F bonded to C, in eV", "methods_and_checks": ["Plane-wave PAW DFT in VASP 6.6.1, as the difference of total energies with and without a core hole, corrected on a surface for the hole's periodic images. Each functional takes the same structure, which r²SCAN+rVV10 in our DFT code relaxed, mostly from a learned potential's proposal. Each element's binding energies are tied to one measured line, so the functionals' agreement on their size shows little, and it's their changes between members that test them. The runs have a frozen core, and on our test molecules r²SCAN's 2p shifts of Al, Si, P and S were on average 6 to 7% larger than all-electron PySCF's, by up to 0.6 eV, and some metals' were off by as large a share or more. A small shift whose initial- and final-state parts nearly cancel can be off by a larger one. A member with unlike atoms of an element gives the sort that its note names. Unless the quantity names an element, that atom can be of another element from one member to the next, as the one that binds comes first. Outside metals each face has its own zero, its vacuum level, so a change of binding energy between faces includes that of their potentials, and spectra wouldn't show it as it stands. Members can differ in their site and coverage, and their own records have the known errors."], "members": [{"member": "Si(111), with one CH₃ on each top Si atom", "note": "1s of F in CF2, bonded to C; counted from free CF2's F bonded to C", "r²SCAN": -4.97, "HSE06": -5.0, "PBEsol": -5.01}, {"member": "Si(111), with one Cl on each top Si atom", "note": "1s of F in CF2, bonded to C; counted from free CF2's F bonded to C", "r²SCAN": -3.46, "HSE06": -3.45, "PBEsol": -3.56}, {"member": "Si(111), with one H on each top Si atom", "note": "1s of F in CHF2, bonded to C; counted from free CF2's F bonded to C", "r²SCAN": -4.24, "HSE06": -4.26, "PBEsol": -4.28}], "agreement": {"margin": 0.1, "all methods": {"on_each_member's_sign": {"agree": 3, "disagree": 0}, "on_each_pair's_order": {"agree": 3, "disagree": 0}}, "HSE06 against r²SCAN": {"on_each_member's_sign": {"agree": 3, "disagree": 0}, "on_each_pair's_order": {"agree": 3, "disagree": 0}, "mean_difference": -0.0133, "mean_absolute_difference_as_percent_of_the_mean_size": 0.5, "mean_absolute_difference_in_changes_between_members_as_percent_of_their_mean_size": 2.6}, "PBEsol against r²SCAN": {"on_each_member's_sign": {"agree": 3, "disagree": 0}, "on_each_pair's_order": {"agree": 3, "disagree": 0}, "mean_difference": -0.06, "mean_absolute_difference_as_percent_of_the_mean_size": 1.4, "mean_absolute_difference_in_changes_between_members_as_percent_of_their_mean_size": 4.0}}}, {"quantity": "shift from the substrate's own line, of a surface atom that the species has changed, in eV", "methods_and_checks": ["Plane-wave PAW DFT in VASP 6.6.1, as the difference of total energies with and without a core hole, corrected on a surface for the hole's periodic images. Each functional takes the same structure, which r²SCAN+rVV10 in our DFT code relaxed, mostly from a learned potential's proposal. Each element's binding energies are tied to one measured line, so the functionals' agreement on their size shows little, and it's their changes between members that test them. The runs have a frozen core, and on our test molecules r²SCAN's 2p shifts of Al, Si, P and S were on average 6 to 7% larger than all-electron PySCF's, by up to 0.6 eV, and some metals' were off by as large a share or more. A small shift whose initial- and final-state parts nearly cancel can be off by a larger one. A member with unlike atoms of an element gives the sort that its note names. Unless the quantity names an element, that atom can be of another element from one member to the next, as the one that binds comes first. Outside metals each face has its own zero, its vacuum level, so a change of binding energy between faces includes that of their potentials, and spectra wouldn't show it as it stands. Members can differ in their site and coverage, and their own records have the known errors."], "members": [{"member": "Si(111), with one CH₃ on each top Si atom", "note": "2p3/2 of surface Si bonded to 3 Si, and to C of the species", "r²SCAN": 0.4, "HSE06": 0.41, "PBEsol": 0.35}, {"member": "Si(111), with one Cl on each top Si atom", "note": "2p3/2 of surface Si bonded to 3 Si, and to C of the species", "r²SCAN": 0.32, "HSE06": 0.32, "PBEsol": 0.26}, {"member": "Si(111), with one H on each top Si atom", "note": "2p3/2 of surface Si bonded to 3 Si, and to C of the species", "r²SCAN": 0.25, "HSE06": 0.27, "PBEsol": 0.21}], "agreement": {"margin": 0.1, "all methods": {"on_each_member's_sign": {"agree": 3, "disagree": 0}, "on_each_pair's_order": {"agree": 1, "disagree": 0, "too_close_to_tell": 2}}, "HSE06 against r²SCAN": {"on_each_member's_sign": {"agree": 3, "disagree": 0}, "on_each_pair's_order": {"agree": 1, "disagree": 0, "too_close_to_tell": 2}, "mean_difference": 0.01, "mean_absolute_difference_as_percent_of_the_mean_size": 3.1, "mean_absolute_difference_in_changes_between_members_as_percent_of_their_mean_size": 13.3}, "PBEsol against r²SCAN": {"on_each_member's_sign": {"agree": 3, "disagree": 0}, "on_each_pair's_order": {"agree": 1, "disagree": 0, "too_close_to_tell": 2}, "mean_difference": -0.05, "mean_absolute_difference_as_percent_of_the_mean_size": 15.5, "mean_absolute_difference_in_changes_between_members_as_percent_of_their_mean_size": 13.3}}}]}